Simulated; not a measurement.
{"formula": "CaLa2FeO6", "space_group": "P-1", "property": "relaxed structure and formation energy", "method": {"name": "r²SCAN+U (U = 2.5 eV on Fe)", "program": "dft", "known_error": "On oxides and halides with a U in our tests, it missed measured formation enthalpies by 0.03 eV per atom and volumes by 1% on average. Its competing phases and elements may have used any of our builds. Put on one zero, their energies agreed within 0.13 meV per atom in nine of ten, but about one magnetic run in fifty ended in another state."}, "notes": ["A learned potential took the relaxation's first steps, and DFT finished it. No distortion of lower symmetry was looked for, except any that an order of spins or orbitals brings, so the crystal may be unstable against one.", "The hull is built from a list of measured and predicted phases of these elements, in the same method. Most of those were relaxed by a learned potential and then loosely by DFT, which in a few left the potential's cell as it was.", "The energies of the metals with a U, and of O₂, F₂ and Cl₂, each have a shift that is fitted to measured formation enthalpies.", "A label such as O1 counts that element's sites, in the structure's order.", "The crystal's structure is within 0.1 Å of space group R-3.", "Through its 6 O, Ca shares faces with 2 La, edges with 6 La, and corners with 6 Fe. Through its 9 O, La shares faces with 1 Ca and 1 Fe, edges with 3 Ca, 6 La and 3 Fe, and corners with 6 La. Through its 6 O, Fe shares faces with 2 La, edges with 6 La, and corners with 6 Ca.", "The formation energy is relative to fcc Ca, double hcp La, Fe's fitted energy and O₂'s fitted energy.", "Its gap is called direct or indirect in the zone of the magnetic cell, which is twice as large as the crystal's primitive cell and folds its bands.", "In our tests on oxides, the gap in r²SCAN with a U missed measured ones by 0.5 eV on average, and was about as often too wide as too narrow.", "r²SCAN+U can choose the wrong magnetic order, or give one to a crystal that really has none.", "With a U, an order of the d orbitals can distort a crystal far more than it really does."], "caution": "Some of these results are doubtful; see the notes after them.", "structure": {"cell": {"a": 5.545, "b": 5.576, "c": 5.586, "alpha": 62.3, "beta": 62.54, "gamma": 62.58}, "sites": [["Ca", "1a", 0, 0, 0], ["La", "2i", 0.2572, 0.2595, 0.2567], ["Fe", "1h", 0.5, 0.5, 0.5], ["O", "2i", 0.1862, 0.7135, 0.3575], ["O", "2i", 0.2831, 0.6428, 0.8155], ["O", "2i", 0.3598, 0.186, 0.7147]], "relaxed_in": "r²SCAN+U (U = 2.5 eV on Fe)", "before_relaxation": {"source": "a calculated one from the Materials Project", "space_group": "R-3", "cell": {"a": 5.841, "c": 13.474}, "sites": [["Ca", "3a", 0, 0, 0], ["La", "6c", 0, 0, 0.2604], ["Fe", "3b", 0, 0, 0.5], ["O", "18f", 0.0385, 0.4285, 0.2481]]}}, "values": {"formation_energy_eV_per_atom": -2.961, "energy_above_hull_meV_per_atom": 93, "band_gap_eV": 2.03, "gap_is_direct": true, "least_direct_gap_eV": 2.03, "density_g_per_cm3": 6.05, "volume_Å3_per_atom": 12.89, "magnetic_order": "antiferromagnetic", "kind_of_order_is_decided_in_this_method": true, "net_moment_μB_per_formula_unit": 0.0, "dimensions_of_bonding": 3, "is_polar": false, "nearest_neighbours_Å": {"Fe–O": 1.88, "Ca–O": 2.24, "La–O": 2.39}, "neighbours": {"Ca": "6 O at 2.24 Å [CaO₆ octahedron, angles 84 to 96°]", "La": "9 O at 2.39 to 3.01 Å [3 more O at 3.39 to 3.40 Å]", "Fe": "6 O (2 at 1.88, 2 at 1.89 and 2 at 1.91 Å) [FeO₆ octahedron]", "O1": "1 Fe at 1.89 Å, 1 Ca at 2.24 Å and 3 La (1 at 2.41, 1 at 2.66 and 1 at 3.01 Å)", "O2": "1 Fe at 1.91 Å, 1 Ca at 2.24 Å and 3 La (1 at 2.39, 1 at 2.66 and 1 at 2.97 Å)", "O3": "1 Fe at 1.88 Å, 1 Ca at 2.24 Å and 3 La (1 at 2.41, 1 at 2.68 and 1 at 3.00 Å)"}, "shortest_distances_of_other_pairs_Å": {"La–Fe": 3.24, "Ca–La": 3.45, "La–La": 3.88, "Ca–Fe": 4.0}, "lowest_mixture_of_other_formulas": [{"formula": "LaFeO3", "space_group": "Pnma", "share_of_atoms": 0.5, "formation_energy_eV_per_atom": -2.848, "structure_is_from": "the Materials Project"}, {"formula": "La2O2(O2)", "space_group": "C2/m", "share_of_atoms": 0.3, "formation_energy_eV_per_atom": -3.24, "structure_is_by_analogy": true}, {"formula": "CaO", "space_group": "Fm-3m", "share_of_atoms": 0.2, "formation_energy_eV_per_atom": -3.293, "structure_is_from": "the Materials Project"}], "energy_above_that_mixture_meV_per_atom": 93}, "notes_on_the_results": {"notes": ["The crystal's relaxation began in space group R-3 with 10 atoms in the primitive cell, and didn't keep that symmetry.", "Another structure of this formula, one from the Materials Project in space group P-1, lies 21 meV per atom below the crystal. That structure has a formation energy of −2.983 eV per atom and 13.4 Å³ per atom, and is listed with 10 atoms in its primitive cell. On its own mesh of k-points, that structure's gap is 0.9 eV in r²SCAN+U (a full calculation may find another magnetic order, and a gap that differs by about 1 eV).", "Occupations of the d shells' natural orbitals, out of 1 for each spin, with U = 2.5 eV on Fe: Fe, majority 1.00 × 2, 0.99, 0.52, 0.51 and minority 0.99, 0.40, 0.35, 0.13 × 2.", "The electrons with a U may settle in several states, and this is the lowest that a search found in this cell. The orbitals with a U have less symmetry than the starting structure, and the atoms were free to follow."]}, "run_times": {"relaxation_and_ground_state": ["The learned potential PET-OMat, first guess at the structure, which DFT may not use (10 atoms): 12 s on 4 vCPUs (AMD EPYC).", "r²SCAN+U single point, 18 runs (spin-polarised): from 8 s (10 atoms, 4×4×4 k-mesh) to 37 s (10 atoms, 6×6×6 k-mesh, light settings) on 4 vCPUs (AMD EPYC), summing to 5.5 min.", "r²SCAN+U single point, 9 runs (spin-polarised): from 8 s (20 atoms, 108 k-points, light settings) to 45 s (20 atoms, 162 k-points) on 16 vCPUs (AMD EPYC), summing to 3.2 min.", "r²SCAN+U search for the lowest filling of the orbitals, 3 runs (spin-polarised, light settings): from 12 s to 2.5 min (both of those: 10 atoms, 3×3×3 k-mesh) on 4 vCPUs (AMD EPYC), summing to 4.7 min.", "r²SCAN+U relaxation (10 atoms, 4×4×4 k-mesh, spin-polarised, 6 steps): 17 s on 4 vCPUs (AMD EPYC).", "r²SCAN+U relaxation, 2 runs (spin-polarised): 48 s (10 atoms, 7×7×7 k-mesh, 7 steps) and 60 s (20 atoms, 36 k-points, 15 steps) on 16 vCPUs (AMD EPYC).", "r²SCAN+U single point (10 atoms, 4×4×4 k-mesh, light settings): 5 s on 4 vCPUs (AMD EPYC).", "r²SCAN+U single point with band energies, 2 runs (20 atoms, 162 k-points, spin-polarised): 40 s (bands at 40 k-points) and 53 s (bands at 146 k-points) on 16 vCPUs (AMD EPYC).", "Together these used 2.5 vCPU-hours."]}}